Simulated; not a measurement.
{"property": "capture of carriers at a defect's level", "host": "wurtzite GaN", "formula": "GaN", "space_group": "P6_3mc", "defect": "Ag on a site of Ga", "symbol": "Ag_Ga", "level": "(0/-1)", "series": ["Capture at the levels of Ag_Ga in wurtzite GaN", "Capture at the (0/-1) level of Ag_Ga in wurtzite GaN, alone and with a neighbouring defect", "Capture at the (0/-1) level of defects on a site of Ga in wurtzite GaN", "Capture at the (0/-1) level of Ag on a cation's site, in several hosts"], "method": "Every value is calculated by DFT, and not measured, in our plane-wave PAW DFT code. Each is under its method's name: the screened hybrid HSE06; DD-r²SCAN, which is r²SCAN with a share of 1/ε∞ = 0.184 of unscreened exact exchange; the middle-range hybrid HISS; or plain r²SCAN, whose gap is too narrow. The cell has 156 sites, on r²SCAN's lattice, with one mean-value k-point and smooth cutoffs centred on 480 eV (HSE06 and HISS) and 510 eV (DD-r²SCAN and r²SCAN). Each charge's start came from a search of many sites, shapes and spins in r²SCAN and HSE06. HSE06 relaxed those starts. To find two states that a downhill path joins, one charge's structure is then given the other charge and relaxed. Each method relaxed both states at those spins, and followed each along the line through the minima, with closed shells kept unpolarised. Lower electronic states were searched for at both minima's structures, and not at the other points. The points take a looser SCF tolerance than the default, which moved a test's energy by under 0.2 meV. Where the carrier leaves its orbital on the defect, the difference of the two curves is extended as a straight line. Levels have Kumagai and Oba's correction (Phys. Rev. B 89, 195205), and count from that method's own band edges. The ions beyond the cell are added, as a second vibration that a point charge displaces, to the relaxation energies, Huang–Rhys factors, light, barriers and cross-sections. Cross-sections follow Alkauskas, Yan and Van de Walle (Phys. Rev. B 90, 075202), on each method's anharmonic curves. All take HSE06's electron–phonon coupling with the bands within 26 meV of the edge, uncorrected for the cell's charge, and a point charge's Sommerfeld factor at HSE06's harmonic mean mass. That analysis is by our own code. There is no spin–orbit coupling, dispersion term, vibrational entropy or narrowing of the gap by vibrations.", "lab_check": {"result": "This kind missed most of the marks that were set before it was compared with measurements. Only its levels passed. The figures are HSE06's, mostly for Si, Ge and GaN, and no gate oxide or silicon nitride was checked.", "levels": "Passed in HSE06 and DD-r²SCAN, and missed in the other two. 55 of 57 were found, and missed by 0.13 eV on average (10% of the gap), and by up to 0.67. DD-r²SCAN's missed by 0.13, HISS's by 0.18 and r²SCAN's by 0.28. Differences within a host missed by 0.14 eV, which is 90% of their mean size, though those over 0.2 eV had the right sign in 93% of pairs. The only three in oxides (Ga₂O₃ and ZnO) were all about 0.4 eV too shallow (34 to 71% of their depth). HSE06's gaps of GaN and AlN are 8% too narrow, and the other hybrids' 5 to 16% too wide. Oxides' gaps may be further off.", "relaxation_energies": "Missed. 20 were too large by 0.17 eV on average (53% of the measured mean), as an offset and not a factor, and the other hybrids' were larger still. In GaN about 0.07 eV of that comes from how the measured ones are defined. Changes within a host were good to 28%, and those over 0.1 eV had the right sign in 96% of pairs. Ten phonon energies were 37% too low, largely as they leave out the ions beyond the cell.", "light": "Missed. All 16 energies were too low, by 0.45 eV on average (17%; DD-r²SCAN's missed by 12% and HISS's by 11%) and by up to 1.3 in ZnO, though changes over 0.2 eV within a host all had the right sign. Ten widths in GaN were within 11% on average, but their order was unreliable.", "cross_sections": "Missed badly. 30 of 44 got a value. The 16 that release under three times their relaxation energy were off by a median factor of 10, and by up to 10⁵. The other 14 were off by a median factor of about 6,000, and by up to 10¹⁰ or more, nearly all too low, as were all 7 at attractive centres.", "barriers": "Missed. The cross-sections' own had a value for only 11, which missed by 0.02 eV on average, or as much as their size. Of the 16 classical barriers on the curves, 8 were under 0.1 eV, and the rest were 0.12 to 2.3 eV. So a high barrier or a small cross-section here doesn't show that the real capture is slow."}, "known_error": "A random sample, of 69 levels of 25 defects, was repeated in HSE06 in a cell about twice as large, at one k-point. In gaps over 2 eV the levels moved by 0.3% of the gap on average, the relaxation energies by 1.5% of their mean and the barriers by 5% of theirs. In narrower gaps those were 1.3%, 7% and 27%, the last mostly in a few cases. Cross-sections typically moved under twofold, but at worst by over 10⁵ (in Ge). By the later, fuller set of those repeats, about one in nine distances between the minima, and one in seven Huang–Rhys factors, moved by 10% or more. Searching 26 crossings in all coordinates changed their barriers by about 20% of their mean, and lowered 5 by over 0.1 eV. In a small cell, VASP's HSE06 repeated 172 sums of the two relaxation energies to 0.3% of their mean in the wider gaps, and to 0.5% in the narrower. In one more it ended in another electronic state, and was 55% higher. A barrier that rests on an extended curve is rough. Searching 47 defects again, with three times the random moves, found a state that was over 0.1 eV lower at 5 of their 154 stable charges (3%), all in oxides.", "definitions": "Q is the mass-weighted distance along the straight line from the higher charge's minimum (x = 0) to the lower's (x = 1). A charge's relaxation energy is its energy at the other's structure above its own minimum. Its phonon energy is from the cell's curvature along Q about that minimum, and its Huang–Rhys factor counts the phonons in its relaxation. A barrier on the curves is the least classical energy at which the two states meet, with the carrier at its band's edge. Tunnelling or a crossing off the line can make a real activation energy far lower, and a repulsive centre's field adds to it. Marcus's is (released − λ)²/4λ, for the mean relaxation energy λ, where the two are within twofold. A capture is inverted if it releases more than the final charge's relaxation energy. Light's energies are vertical ones, between the level and that band's edge. They're given where they lie in the gap and both charges keep the carrier on the defect, and don't show that it glows. A width is at half height, for a Gaussian. It takes one vibration along the line for all those in the cell, and so is narrower than they would give wherever soft and stiff ones both take part. A cross-section is for direct capture by many phonons alone, into one final structure, and is the coefficient over √(3kT/m), with the density-of-states mass. It leaves out capture through excited or hydrogen-like states, other vibrations, Auger capture and light, so a real one can be far larger. The carrier is taken to be in its band, though many oxides trap holes by themselves. A host's atom between the sites, with an empty site beside it, has sometimes just swung aside by about 1 Å, with its bonds whole. A small v is a vacancy.", "band_gap_eV": {"HSE06": 3.21, "DD-r²SCAN": 3.69, "HISS": 4.06, "r²SCAN": 2.36}, "level_above_valence_band_eV": {"HSE06": 1.23, "DD-r²SCAN": 1.47, "HISS": 1.47, "r²SCAN": 0.88}, "distance_between_the_minima_u½Å": {"HSE06": 1.34, "DD-r²SCAN": 1.36, "HISS": 1.43, "r²SCAN": 1.33}, "longest_move_of_an_atom_Å": {"HSE06": 0.08, "DD-r²SCAN": 0.07, "HISS": 0.07, "r²SCAN": 0.08}, "part_of_each_relaxation_energy_from_ions_beyond_the_cell_eV": 0.14, "states": [{"charge": 0, "net_spin_μB": 2, "structure_in_HSE06": "One Ag lies on a 4-fold site of Ga, with 4 N at 2.15 to 2.16 Å.", "relaxation_energy_eV": {"HSE06": 0.39, "DD-r²SCAN": 0.4, "HISS": 0.44, "r²SCAN": 0.33}, "phonon_energy_meV": {"HSE06": 34, "DD-r²SCAN": 34, "HISS": 35, "r²SCAN": 30}, "Huang_Rhys_factor": {"HSE06": 8.9, "DD-r²SCAN": 9.1, "HISS": 10.0, "r²SCAN": 7.8}}, {"charge": -1, "net_spin_μB": 1, "structure_in_HSE06": "One Ag lies on a 4-fold site of Ga, with 4 N at 2.14 to 2.20 Å.", "relaxation_energy_eV": {"HSE06": 0.41, "DD-r²SCAN": 0.42, "HISS": 0.47, "r²SCAN": 0.36}, "phonon_energy_meV": {"HSE06": 36, "DD-r²SCAN": 36, "HISS": 37, "r²SCAN": 32}, "Huang_Rhys_factor": {"HSE06": 9.1, "DD-r²SCAN": 9.3, "HISS": 10.0, "r²SCAN": 8.3}}], "electron_capture": {"reaction": "Ag_Ga(0) + e⁻ → Ag_Ga(-1)", "centre": "neutral", "energy_released_eV": {"HSE06": 1.98, "DD-r²SCAN": 2.22, "HISS": 2.58, "r²SCAN": 1.48}, "barrier_rests_on_an_extended_curve_in": "HSE06, DD-r²SCAN, HISS and r²SCAN", "Marcus's_barrier_eV": {"HSE06": 1.56, "DD-r²SCAN": 1.98, "HISS": "over 2.5", "r²SCAN": 0.94}, "emitted_light_eV": {"HSE06": 1.57, "DD-r²SCAN": 1.79, "HISS": 2.12, "r²SCAN": 1.12}, "its_width_at_0_K_eV": {"HSE06": 0.36, "DD-r²SCAN": 0.36, "HISS": 0.37, "r²SCAN": 0.34}, "absorbed_light_that_frees_the_carrier_eV": {"HSE06": 2.38, "DD-r²SCAN": 2.62, "HISS": 3.02, "r²SCAN": 1.81}, "doubts_on_the_cross_section": "In HSE06 the capture releases over three times its relaxation energy, where one vibration gives far too little, and other routes usually take over.", "direct_multiphonon_cross_section_at_300_K_cm²": {"HSE06": "under 1e-24", "DD-r²SCAN": "under 1e-24", "HISS": "under 1e-24", "r²SCAN": 1e-22}, "in_HSE06": {"coupling_eV_per_u½Å": 0.0044, "coupling_taken_at": "Ag_Ga(-1)", "Sommerfeld_factor_at_300_K": 1.0}}, "hole_capture": {"reaction": "Ag_Ga(-1) + h⁺ → Ag_Ga(0)", "centre": "attractive", "energy_released_eV": {"HSE06": 1.23, "DD-r²SCAN": 1.47, "HISS": 1.47, "r²SCAN": 0.88}, "barrier_rests_on_an_extended_curve_in": "HSE06, DD-r²SCAN, HISS and r²SCAN", "Marcus's_barrier_eV": {"HSE06": 0.42, "DD-r²SCAN": 0.69, "HISS": 0.58, "r²SCAN": 0.21}, "emitted_light_eV": {"HSE06": 0.84, "DD-r²SCAN": 1.07, "HISS": 1.03, "r²SCAN": 0.55}, "its_width_at_0_K_eV": {"HSE06": 0.34, "DD-r²SCAN": 0.34, "HISS": 0.36, "r²SCAN": 0.32}, "absorbed_light_that_frees_the_carrier_eV": {"HSE06": 1.64, "DD-r²SCAN": 1.9, "HISS": 1.94, "r²SCAN": 1.24}, "doubts_on_the_cross_section": "In HSE06 the capture releases over three times its relaxation energy, where one vibration gives far too little, and other routes usually take over. An attractive centre often captures much faster through its hydrogen-like states.", "direct_multiphonon_cross_section_at_300_K_cm²": {"HSE06": 3.3e-17, "DD-r²SCAN": 5.1e-19, "HISS": 2.1e-18, "r²SCAN": 1.6e-15}, "its_range_among_the_hybrids_in_decades": 1.8, "in_HSE06": {"coupling_eV_per_u½Å": 0.037, "coupling_taken_at": "Ag_Ga(0)", "Sommerfeld_factor_at_300_K": 12.0, "coefficient_at_300_K_cm³_per_s": 3.3e-10, "cross_section_cm²": {"150 K": 2.5e-17, "450 K": 6.6e-17}, "its_activation_energy_near_300_K_eV": 0.03}}, "agreement_between_methods": {"the_level_lies": {"in the gap's lower half": "HSE06, DD-r²SCAN, HISS and r²SCAN"}, "the_lower_barrier_on_the_curves_is": {"the hole's": "HSE06, DD-r²SCAN, HISS and r²SCAN"}, "the_electron's_capture_is": {"inverted": "HSE06, DD-r²SCAN, HISS and r²SCAN"}, "the_hole's_capture_is": {"inverted": "HSE06, DD-r²SCAN, HISS and r²SCAN"}, "range_of_λ_among_the_hybrids_as_percent_of_its_mean": 12}, "atoms_in_HSE06": {"orbital_that_takes_the_carrier": "By Löwdin's projections at x = 0.5 and one k-point, which can make like atoms differ, it has 29% on N4 (mostly p), 26% on N1 (mostly p) and 20% on Ag1 (mostly d), and 3% on the half of the atoms that is furthest from the defect.", "bonds_and_near_distances_that_change_most_Å_from_0_to_-1": ["N1–N4 3.47 → 3.63", "N4–Ga4 1.936 → 1.875", "Ga2–N1 1.935 → 1.875", "N1–Ag1 2.154 → 2.205", "N2–Ag1 2.154 → 2.205", "Ga1–N1 1.945 → 1.899", "Ga3–N4 1.946 → 1.900"], "columns": "atom | place at x = 0, in Å from the defect's middle | move to x = 1, in Å | moments at x = 0 and 1, in μB | Bader charges likewise", "nearest_atoms": ["Ag1 | 0.00 0.00 0.00 | -0.01 -0.06 0.02 | 0.49 0.33 | 0.69 0.60", "N1 | 1.73 -1.10 -0.66 | 0.08 -0.01 -0.02 | 0.35 0.05 | -1.44 -1.63", "N2 | -0.01 2.04 -0.70 | 0.01 -0.01 0.02 | 0.04 0.05 | -1.63 -1.63", "Ga1 | 1.59 -0.99 -2.60 | 0.02 0.00 0.04 | 0.02 0.01 | 1.69 1.69", "Ga2 | 3.20 -0.05 0.03 | 0.01 -0.02 -0.02 | 0.02 0.00 | 1.69 1.69", "Ga3 | -1.60 -0.98 -2.60 | -0.01 -0.01 0.04 | 0.02 0.01 | 1.69 1.69", "Ga4 | -3.22 -0.04 0.03 | -0.01 -0.02 -0.02 | 0.02 0.00 | 1.69 1.69"]}, "curves_in_HSE06": {"columns": "x | Q in u½Å | the cell's energy in eV above its own minimum, of Ag_Ga(0) | of Ag_Ga(-1). Brackets mark a point that the curve leaves out, as one charge's electrons are changing their state there or before it, and a dash one that wasn't obtained.", "points": ["-3.26 | -4.38 | 2.594 | –", "-2.38 | -3.20 | 1.396 | –", "-1.56 | -2.09 | 0.598 | –", "-0.75 | -1.01 | 0.140 | (0.688)", "0.00 | 0.00 | 0.000 | 0.270", "0.25 | 0.34 | 0.016 | 0.152", "0.50 | 0.67 | 0.063 | 0.068", "0.75 | 1.01 | 0.140 | 0.017", "1.00 | 1.34 | 0.248 | 0.000", "1.72 | 2.31 | (0.598) | 0.143", "2.46 | 3.31 | – | 0.606", "3.21 | 4.31 | – | 1.407", "3.98 | 5.35 | – | 2.608"]}, "host_crystal": {"primitive_cell_Å": ["3.1839 0.0000 0.0000", "-1.5920 2.7574 0.0000", "0.0000 0.0000 5.1846"], "supercell_matrix": [[3, -1, 1], [-2, -3, 2], [1, -2, -2]], "nearest_image_Å": 12.6, "means_over_directions_in_r²SCAN": {"optical_permittivity": 5.43, "static_permittivity": 9.95, "mean_longitudinal_optical_phonon_meV": 91}, "masses_of_one_band_and_valley_in_HSE06": {"electron": {"density_of_states": 0.2, "harmonic_mean": 0.2}, "hole": {"density_of_states": 1.4, "harmonic_mean": 0.51}}}, "run_times": ["HSE06 relaxation and search for lower electronic states in our DFT code, 3 runs (156 atoms): 25 to 44 s each on one H200.", "HSE06 in our DFT code: both charges' relaxations, the points of both curves, and the searches for lower electronic states (156 atoms): 225 s on one H200.", "HSE06 relaxation of the perfect supercell, and band edges in the primitive cell, in our DFT code (156 atoms): 19 s on one H200.", "HSE06 electron–phonon couplings with the band edges in our DFT code (156 atoms): 144 s on one H200.", "DD-r²SCAN in our DFT code: both charges' relaxations, the points of both curves, and the searches for lower electronic states (156 atoms): 334 s on one H200.", "DD-r²SCAN relaxation of the perfect supercell, and band edges in the primitive cell, in our DFT code (156 atoms): 17 s on one H200.", "HISS in our DFT code: both charges' relaxations, the points of both curves, and the searches for lower electronic states (156 atoms): 294 s on one H200.", "HISS relaxation of the perfect supercell, and band edges in the primitive cell, in our DFT code (156 atoms): 28 s on one H200.", "r²SCAN in our DFT code: both charges' relaxations, the points of both curves, and the searches for lower electronic states (156 atoms): 1,210 s on 32 vCPUs (Intel Xeon).", "r²SCAN relaxation of the perfect supercell, and band edges in the primitive cell, in our DFT code (156 atoms): 12 s on one H200."]}